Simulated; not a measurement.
{"formula": "Ti3Al", "space_group": "Pm-3m", "property": "Raman spectrum", "method": {"name": "harmonic modes at Γ, from force constants by displacements in r²SCAN", "program": "The DFT code, with our own scripts for the modes and their symmetries", "known_error": "In our tests on 8 metals, half of 23 measured Raman lines were met within 2.1%, but three were 13 to 15% off."}, "notes": ["The magnetic order has less symmetry than the atoms, and the modes are averaged over its domains, so any splitting that it causes is left out.", "Scattering by magnons is left out.", "The k-points can move a metal's low modes far: in our tests a denser mesh raised one by half in one metal, and made a large imaginary one real in another."], "caution": "Some of these results are doubtful; see the notes after them.", "values": {"lines_allowed_by_symmetry": 0, "strongest_line_cm-1": null, "strongest_line_percent_of_area": null, "strongest_line_efficiency_1e-9_per_cm_per_sr": 0, "total_efficiency_1e-9_per_cm_per_sr": 0, "lines": [], "optical_modes_by_where_symmetry_allows_them": {"infrared": "2T1u", "neither Raman nor infrared": "T2u"}}, "structure": {"cell": {"a": 4.048}, "sites": [["Ti", "3c", 0, 0.5, 0.5], ["Al", "1a", 0, 0, 0]], "relaxed_in": "r²SCAN", "starting_structure": "a calculated one from the Alexandria database"}, "ground_state": {"method": "r²SCAN", "program": "dft", "energy_above_hull_meV_per_atom": 28, "magnetic_order": "antiferromagnetic"}, "notes_on_the_results": {"notes": ["There is no first-order Raman line. Weaker scattering by pairs of phonons isn't calculated.", "Its harmonic spectrum, by frozen waves, isn't settled, since shifts of the atoms by about 0.003 Å changed the energy or the moments by more than harmonic forces allow. So its stability isn't known, and the same may have spoilt the numbers here.", "The remaining notes are on the crystal's structure and ground state.", "The crystal lies 28 meV per atom above another structure of this formula, one from the Materials Project in space group P6_3/mmc.", "DFT often gives a metal weak moments that the real one lacks, so this one's may not be real.", "In its magnetic order, a distortion strains the crystal by up to 0.4%, which is averaged out in the structure that is given."]}, "run_times": {"this_property": ["r²SCAN finite-difference Γ-point phonons with their ground state (8 atoms, 648 k-points, spin-polarised): 4.4 min on 16 vCPUs (AMD EPYC)."]}}